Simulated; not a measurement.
{"formula": "Sr2ZnSn2", "space_group": "C2/m", "property": "Mössbauer parameters", "of": {"nucleus": "119Sn"}, "method": {"name": "r²SCAN", "program": "dft", "known_error": "In our tests its isomer shifts missed 27 measured ones by 0.12 mm/s on average, and its splittings were typically a quarter off, and too large for tin(II)."}, "notes": ["The parameters are for atoms at rest. Velocities are for the γ ray of 23.87 keV. The splitting has the sign of eQVzz, for the excited level's tabulated quadrupole moment Q of −132 mb (Stone, IAEA, INDC(NDS)-0833, 2021). A site's number counts its element's sites in the structure's order.", "The isomer shift is against CaSnO₃ or SnO₂, from the density at the nucleus by a straight line that is fitted to the measured shifts of 27 sites. How well it ranks similar crystals hasn't been tested.", "Spin–orbit coupling is left out, which can move the gradients at and beside Sn. In our tests it moved some heavy elements' by next to nothing, and Bi's in Bi₂Se₃ by over half.", "Where the asymmetry is near 1, the signs and Vzz's axis say little."], "values": {"sites": {"Sn1": {"isomer_shift_mm_per_s": 1.98, "quadrupole_splitting_mm_per_s": -1.15, "Vzz_1e21_V_per_m2": 13.1, "asymmetry": 0.61, "Vzz_axis": "towards a neighbouring Sn"}, "Sn2": {"isomer_shift_mm_per_s": 1.91, "quadrupole_splitting_mm_per_s": -1.76, "Vzz_1e21_V_per_m2": 18.7, "asymmetry": 0.92, "Vzz_axis": "towards a neighbouring Sn"}}, "mean_isomer_shift_mm_per_s": 1.94}, "structure": {"cell": {"a": 11.647, "b": 4.973, "c": 11.702, "beta": 118.71}, "sites": [["Sr", "4i", 0.0128, 0, 0.3334], ["Sr", "4i", 0.1837, 0, 0.1056], ["Zn", "4i", 0.2816, 0, 0.6473], ["Sn", "4i", 0.354, 0, 0.4428], ["Sn", "4i", 0.4854, 0, 0.1205]], "relaxed_in": "r²SCAN", "starting_structure": "a calculated one from the Alexandria database"}, "ground_state": {"method": "r²SCAN", "program": "dft", "energy_above_hull_meV_per_atom": 41, "magnetic_order": "none"}, "notes_on_the_results": {"notes": ["By Löwdin's projections, Sn1's valence shell holds 1.44 s and 3.28 p electrons, of which the p orbital along the axis of Vzz holds 0.90 electrons, and the two across it 1.19 each on average; Sn2's valence shell holds 1.35 s and 3.25 p electrons, of which the p orbital along the axis of Vzz holds 0.87 electrons, and the two across it 1.19 each on average. These counts move charge from anions to cations, so they compare only between sites with like neighbours, and to about 0.03 electron. In our tests such counts followed large changes of a gradient, but not always those of about 10%. In a few test crystals an s electron was worth about +3.6 mm/s of shift, and a p electron −0.4."]}, "run_times": {"this_property": ["r²SCAN single point with electric field gradients, 2 runs (10 atoms): 24 s (800 k-points) and 38 s (1,512 k-points) on 16 vCPUs (AMD EPYC).", "r²SCAN single point (10 atoms, 300 k-points): 18 s on 16 vCPUs (AMD EPYC).", "Together these used 21 vCPU-minutes."]}}